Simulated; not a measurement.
{"step": "TaCp(CO)4* → Ta(CO)4* + (Cp)*", "abbreviations": {"Cp": "cyclopentadienyl, C5H5"}, "face": "TaSi₂(10-12)", "about": "Part of a network of reactions for the thermal atomic layer deposition of TaSi2 on itself. The slab was cut from the crystal at rev-vdW-DF2's lattice (a = 4.800, c = 6.586 Å), and is 7.6 Å thick, with its lowest 52% of atoms held and Si outermost. In rev-vdW-DF2 it had the lowest surface energy of 24 endings of 6 low-index faces that aren't polar, each in its smallest cell, at chemical potentials midway between those of the film's equilibria with its two neighbouring solids. In rev-vdW-DF2's tests of this slab with Cl, CO and an adatom, a finer k-mesh than the energies' moved an energy of adsorption by up to 0.009 eV (0.6%), a wider cell (where the site was the same) by 0.01 eV (0.7%), and more held layers by 0.06 eV (3.8%), where the percentages are of those energies' mean size.", "method": "Plane-wave PAW DFT in our DFT code. rev-vdW-DF2 made the structures and vibrations, from starts that learned potentials proposed, and r²SCAN+rVV10, optB88-vdW and RPBE are single points on those structures. optB88-vdW is close kin to rev-vdW-DF2, so their agreement shows little, and RPBE has no dispersion, so it binds large fragments too weakly. A star marks what is adsorbed. Each fragment is alone in its cell on a clean face, where a film that grows is crowded and rough. Energies are electronic, with no zero-point energy unless they say so. The slab is Ta36Si80, with its lowest 60 atoms held, in a cell of 2.04 nm² by 25 Å, with a dipole correction. Its k-mesh is 2×2 shifted for structures and 2×2 shifted for energies, which are extrapolated from a Gaussian smearing of 0.2 eV. Each energy had a search for lower electronic states. rev-vdW-DF2's also tested for a magnet, and the other methods have spin only where it found one. Wavenumbers are with the slab held still, so by the reduced mass the stretch of a bond to one of its atoms is too low, by up to about half where that atom is much the lighter. Reactants and products are each at their lowest found, and apart, from runs that aren't among those timed here. For a metal complex that any cycle doses, a whole silane, H2, O2, O3 and N2O, that is only among the forms in which it lands from the gas. Free molecules and solids were relaxed in rev-vdW-DF2 too, in cells and meshes of their own, and each method has one cutoff for them and the slab. Atoms count as bonded within 1.22 times the sum of their covalent radii plus 0.1 Å, and hollows of different stacking aren't told apart.", "search": "The learned potential PET-MAD began 32 scans, and refined the lowest, which it also tried at 24 other places. Another learned potential climbed from 32 copies of the lowest tops. DFT tried 2 of the lowest paths, and a lower one may exist. Moves between sites and conformers are taken to be faster than the step. One calculator jumped between all these structures, which is the likely cause of any warning on its trajectory's energy.", "known_errors": ["Against 15 barriers of small molecules on Ru, Rh, Ir and NiAl, derived from measurements (three are those of functionals that match molecular beams, one of them RPBE), the mean absolute error was 0.41 eV (46% of the mean size) in rev-vdW-DF2, 0.50 (55%) in r²SCAN+rVV10, 0.35 (39%) in optB88-vdW and 0.16 (18%) in RPBE. On average rev-vdW-DF2 put the 7 from the gas 0.56 eV (77%) too low, the 5 splittings on the surface 0.29 eV (31%) too low and the 3 recombinations 0.28 eV (22%) too high. In rev-vdW-DF2, 29 differences between them of over 0.2 eV (0.87 on average) were 58% off, and 86% had the right sign. So rev-vdW-DF2 missed our pass mark (0.2 eV and 25%, with differences under 50% off and 85% right in sign). RPBE met it. Trends between faces are barely tested. No measured case had a halogen, a precursor or a large ligand, or was on Mo or a silicide.", "In all 26 whole reactions that were checked against tabulated enthalpies (of metal halides, carbonyls and RuO₄), all four methods put the way from the gaseous precursor to the film too far uphill, by a mean 1.6 to 1.9 eV a molecule (47% to 57% of the mean size). Their spread doesn't show this error, and how it's shared among the steps is unknown.", "A random 162 steps were searched again on PET-MAD alone, about three times as hard and from another seed. In rev-vdW-DF2 its top was over 0.1 eV lower (about 14% of a typical barrier) in 24, and that much higher in 11. Only 10 of the lower ones were converged saddles that lead to the products, and those were at most 0.5 eV lower.", "As a test of the program alone, VASP made r²SCAN+rVV10 single points on the same structures for 1099 steps of smaller fragments without spin. Its barriers differed from our DFT code's by a mean 0.004 eV (0.6% of their mean size), and by at most 0.03."], "outcome": "The top is a saddle that was converged on DFT's forces, with a negative curvature along its mode. DFT relaxations from its two sides gave the structures before and after it. Those could stop at 0.05 eV/Å, so either may be a shelf and no true minimum. It's the highest point of a path of several stages, not all of which DFT followed. The reactants are still whole on both sides of this saddle, so it only changes how they're bound. A further search went on from there towards the products, and its top lies 0.36 eV lower in rev-vdW-DF2, though that is no converged saddle.", "top_above_the_reactants_eV": {"rev-vdW-DF2": 1.13, "r²SCAN+rVV10": 1.26, "optB88-vdW": 1.04, "RPBE": 0.99, "range": "0.27 eV, 24% of their mean size (0.22 eV without RPBE)"}, "top_above_the_free_molecule_eV": {"rev-vdW-DF2": -0.05, "r²SCAN+rVV10": -0.13, "optB88-vdW": -0.16, "RPBE": 2.14, "range": "2.30 eV, 371% of their mean size (0.11 eV without RPBE)", "signs": "differ, but only by RPBE's"}, "reaction_energy_eV": {"rev-vdW-DF2": -0.63, "r²SCAN+rVV10": -0.62, "optB88-vdW": -0.48, "RPBE": -0.9, "range": "0.42 eV, 64% of their mean size (0.15 eV without RPBE)", "signs": "agree"}, "rates": {"about": "By transition-state theory, at kT/h over the highest in free energy of the top and the two sides, with no tunnelling, diffusion or count of equivalent paths. Where two fragments meet, a constant is per site, and is to be multiplied by both coverages. The adsorbate's atoms vibrate harmonically on a rigid slab, with imaginary modes and those under 50 cm⁻¹ raised to that, which understates the entropy of what is loosely bound.", "°C": [200, 300, 400], "forward": {"rev-vdW-DF2_zero_point_change_to_the_top_eV": -0.08, "rev-vdW-DF2_prefactor_over_the_top_at_300_°C_per_s": "2.5e+13", "log10_rate_constant_per_s": {"rev-vdW-DF2": [2.1, 4.1, 5.6], "r²SCAN+rVV10": [0.8, 3.0, 4.6], "optB88-vdW": [3.0, 4.9, 6.2], "RPBE": [3.6, 5.4, 6.6], "range": [2.8, 2.4, 2.0], "range_without_RPBE": [2.2, 1.9, 1.6]}}, "backward": {"rev-vdW-DF2_zero_point_change_to_the_top_eV": -0.04, "rev-vdW-DF2_prefactor_over_the_top_at_300_°C_per_s": "2.2e+12", "log10_rate_constant_per_s": {"rev-vdW-DF2": [-6.0, -2.8, -0.5], "r²SCAN+rVV10": [-7.3, -3.8, -1.4], "optB88-vdW": [-3.5, -0.7, 1.2], "RPBE": [-7.5, -4.0, -1.6], "range": [4.0, 3.3, 2.8], "range_without_RPBE": [3.8, 3.1, 2.6]}}, "from_the_gas": {"about": "Of an ideal gas that is trapped at every collision, and then either leaves or takes this step, on 15 sites a nm².", "collisions_per_site_and_s_at_10_Pa": [4300.0, 3900.0, 3600.0], "log10_chance_per_collision": {"rev-vdW-DF2": [-5.4, -5.5, -5.5], "r²SCAN+rVV10": [-4.6, -4.8, -5.0], "optB88-vdW": [-4.3, -4.6, -4.8], "RPBE": [-28.8, -24.8, -21.9], "range": [24.5, 20.2, 17.1], "range_without_RPBE": [1.1, 0.9, 0.7]}}}, "in_rev-vdW-DF2": {"apart": {"TaCp(CO)4*": "Ta to 2 Si and 1 Ta; C to 1 Si; C to 1 Si and 2 Ta; O to 1 Ta", "Ta(CO)4*": "Ta to 5 Si and 2 Ta; C to 1 Si and 2 Ta; O to 2 Ta", "(Cp)*": "C to 1 Ta (×2); C to 1 Si"}, "along_the_path": {"before": {"eV_against_the_top_on_the_structures_mesh": -1.1, "parting_Ta1–C4_Å": 2.4, "bonded": "Ta to 2 Si and 1 Ta; C to 1 Si; C to 1 Si and 2 Ta; O to 1 Ta"}, "top": {"eV_against_the_top_on_the_structures_mesh": 0.0, "parting_Ta1–C4_Å": 2.46, "bonded": "Ta to 2 Si and 1 Ta; C to 1 Si; C to 1 Si and 2 Ta; O to 1 Ta"}, "after": {"eV_against_the_top_on_the_structures_mesh": -0.41, "parting_Ta1–C4_Å": 2.74, "bonded": "Ta to 2 Si and 1 Ta; C to 1 Si; C to 1 Si and 2 Ta; O to 1 Ta"}}, "at_the_top": {"bonds_to_the_slab_Å": {"Ta1–Si(s)": [2.69, 2.73], "Ta1–Ta(s)": [3.19], "C12–Si(s)": [2.15], "C18–Si(s)": [1.95], "C18–Ta(s)": [2.33, 2.74], "O19–Ta(s)": [1.98]}, "own_bonds_Å": {"Ta1–C4": 2.46, "C2–C4": 1.43, "Ta1–C6": 2.62, "C4–C6": 1.44, "C6–C8": 1.42, "C2–C10": 1.41, "C8–C10": 1.42, "Ta1–C12": 2.44, "C12–O13": 1.18, "Ta1–C14": 2.1, "C14–O15": 1.15, "Ta1–C16": 2.09, "C16–O17": 1.16, "Ta1–C18": 2.2, "C18–O19": 1.38}, "bader_charge_e": -1.53, "bader_charges_e": {"Ta1": 1.67, "C2": -0.04, "C4": -0.2, "C6": -0.16, "C8": -0.04, "C10": -0.12, "C12": 0.5, "O13": -1.1, "C14": 0.88, "O15": -1.09, "C16": 0.69, "O17": -1.09, "C18": -0.65, "O19": -1.08}, "work_function_eV": {"clean": 4.95, "with_it": 4.84}, "d_band_centre_of_the_bonded_atoms_when_clean_eV": 0.59, "largest_move_of_a_slab_atom_Å": 1.13, "wavenumbers_cm-1": "45i 52 56 71 74 82 92 94 104 113 124 130 160 197 221 247 264 281 342 366 377 383 389 405 443 456 474 530 543 564 580 728 756 779 805 814 834 873 948 991 1005 1039 1054 1106 1237 1319 1329 1391 1414 1726 1881 1991 3105 3118 3124 3136 3142", "structure_Å": "Ta1 0.00 0.00 1.46; C2 1.62 2.41 2.91; H3 2.71 2.37 2.91; C4 0.76 1.36 3.36; H5 1.10 0.58 4.05; C6 -0.59 1.84 3.23; H7 -1.47 1.42 3.72; C8 -0.53 3.15 2.70; H9 -1.39 3.78 2.48; C10 0.84 3.52 2.54; H11 1.21 4.53 2.41; C12 2.44 -0.08 1.47; O13 3.17 -0.29 2.37; C14 0.52 -1.50 2.83; O15 0.79 -2.37 3.52; C16 -1.80 -0.61 2.34; O17 -2.70 -0.99 2.96; C18 0.34 -1.90 0.40; O19 1.60 -2.44 0.53; Ta(s) -0.47 -0.93 -1.56; Si(s) 0.42 1.65 -0.63; Si(s) -2.32 0.30 0.05; Si(s) 3.38 0.46 -0.38; Ta(s) 2.59 -2.13 -1.16; Si(s) -0.90 -3.32 -0.09"}}, "notes": ["Whatever has over nine atoms other than H is in a wider cell than the rest. Each energy is taken against its own cell's clean slab.", "In RPBE the reactant lies above the free molecule at this structure, so that method's rates here mean little."], "notes_on_the_results": {"doubts": ["TaCp(CO)4* moves an atom of the slab by 1.08 Å, so it doesn't simply lie on the face as that was cut.", "Ta(CO)4* moves an atom of the slab by 1.29 Å, so it doesn't simply lie on the face as that was cut.", "The top moves an atom of the slab by 1.13 Å, so it doesn't simply lie on the face as that was cut."]}, "run_times": ["a search for a fragment's poses with the learned potential PET-MAD (135 atoms): 3,006 s on 16 vCPUs (Intel Xeon).", "a search for a step's saddles with the learned potential PET-MAD, 2 runs (135 atoms): 2,748 to 3,515 s each on 16 vCPUs (AMD EPYC, Intel Xeon).", "rev-vdW-DF2 search for a saddle and its ends in our DFT code, with the learned potential PET-MAD choosing the steps, 2 runs (135 atoms): 3,518 to 4,233 s each on 16 vCPUs (AMD EPYC).", "rev-vdW-DF2 relaxation of a slab in our DFT code (116 atoms): 125 s on 16 vCPUs (AMD EPYC).", "rev-vdW-DF2 single point on a slab in our DFT code, with a search for lower electronic states, 3 runs (116 to 135 atoms): 76 to 456 s each on 16 vCPUs (AMD EPYC).", "r²SCAN+rVV10 single point on a slab in our DFT code, with a search for lower electronic states, 2 runs (116 to 135 atoms): 307 to 509 s each on 16 vCPUs (AMD EPYC, Intel Xeon).", "optB88-vdW single point on a slab in our DFT code, with a search for lower electronic states, 2 runs (116 to 135 atoms): 67 to 98 s each on 16 vCPUs (AMD EPYC).", "RPBE single point on a slab in our DFT code, with a search for lower electronic states, 2 runs (116 to 135 atoms): 61 to 66 s each on 16 vCPUs (AMD EPYC).", "searches for saddles and their ends with a learned potential, and not DFT (135 atoms): 35 s on one shared H100.", "rev-vdW-DF2 force constants of an adsorbate by finite differences in our DFT code, 4 runs (135 atoms): 1,083 to 1,925 s each on 16 vCPUs (AMD EPYC, Intel Xeon)."]}